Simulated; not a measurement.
{"formula": "SrZrSi2O7", "space_group": "P2_1/c", "property": "infrared spectrum", "method": {"name": "r²SCAN, from the harmonic vibrations at Γ and the Born charges", "program": "dft", "known_error": "In our tests of r²SCAN on 200 measured infrared and Raman lines of 41 crystals, half of the frequencies were within 1.6% and nine in ten within 7%, soft ones worst, but no intensity was compared with a measurement."}, "notes": ["By symmetry, the optical modes are 33Ag + 33Bg, seen in Raman spectra alone; and 32Au + 31Bu, seen in infrared spectra alone.", "Only a few kinds of bond are examined in naming a mode's motion, so it may also stretch others.", "The lines are at their harmonic, transverse frequencies. Stability away from Γ wasn't calculated. Intensities are areas, averaged over directions and for a mole of the formula as it's written. A relative one has the largest as 100, and is null where symmetry forbids the line. Brackets give the direction of the field that is absorbed. Only the main shares of the kinetic energy are given.", "The remaining notes are on the crystal's structure and ground state.", "The gap in r²SCAN is typically 20 to 30% too narrow, by our tests."], "caution": "Some of these results are doubtful; see the notes after them.", "values": {"infrared_active_lines": 63, "strongest_line_cm-1": 944, "its_intensity_km_per_mol": 1891, "total_intensity_km_per_mol": 10208, "highest_polar_longitudinal_frequency_cm-1": 1118, "lines": [{"frequency_cm-1": 73, "symmetry": "Au (∥ b)", "relative_intensity": 0, "raman_active": false, "kinetic_energy": "Sr 54%, O 34%"}, {"frequency_cm-1": 80, "symmetry": "Ag", "relative_intensity": null, "raman_active": true, "kinetic_energy": "Sr 66%, O 26%"}, {"frequency_cm-1": 82, "symmetry": "Bg", "relative_intensity": null, "raman_active": true, "kinetic_energy": "Sr 42%, Zr 25%, O 22%"}, {"frequency_cm-1": 85, "symmetry": "Ag", "relative_intensity": null, "raman_active": true, "kinetic_energy": "Sr 44%, O 32%, Zr 18%"}, {"frequency_cm-1": 86, "symmetry": "Bg", "relative_intensity": null, "raman_active": true, "kinetic_energy": "Sr 76%"}, {"frequency_cm-1": 88, "symmetry": "Bu (⊥ b)", "relative_intensity": 0, "raman_active": false, "kinetic_energy": "Sr 74%, Zr 16%"}, {"frequency_cm-1": 91, "symmetry": "Ag", "relative_intensity": null, "raman_active": true, "kinetic_energy": "O 39%, Sr 28%, Zr 27%"}, {"frequency_cm-1": 97, "symmetry": "Bu (⊥ b)", "relative_intensity": 2, "raman_active": false, "kinetic_energy": "O 43%, Sr 40%"}, {"frequency_cm-1": 99, "symmetry": "Bg", "relative_intensity": null, "raman_active": true, "kinetic_energy": "Sr 67%, O 25%"}, {"frequency_cm-1": 101, "symmetry": "Au (∥ b)", "relative_intensity": 2, "raman_active": false, "kinetic_energy": "Sr 60%, O 25%"}, {"frequency_cm-1": 109, "symmetry": "Au (∥ b)", "relative_intensity": 2, "raman_active": false, "kinetic_energy": "Sr 74%"}, {"frequency_cm-1": 114, "symmetry": "Ag", "relative_intensity": null, "raman_active": true, "kinetic_energy": "Sr 43%, Zr 29%, O 18%"}, {"frequency_cm-1": 123, "symmetry": "Bg", "relative_intensity": null, "raman_active": true, "kinetic_energy": "O 43%, Sr 23%, Zr 21%"}, {"frequency_cm-1": 125, "symmetry": "Ag", "relative_intensity": null, "raman_active": true, "kinetic_energy": "Sr 53%, O 28%"}, {"frequency_cm-1": 133, "symmetry": "Au (∥ b)", "relative_intensity": 0, "raman_active": false, "kinetic_energy": "O 36%, Sr 30%, Zr 26%"}, {"frequency_cm-1": 140, "symmetry": "Bu (⊥ b)", "relative_intensity": 1, "raman_active": false, "kinetic_energy": "O 46%, Sr 35%"}, {"frequency_cm-1": 144, "symmetry": "Bu (⊥ b)", "relative_intensity": 3, "raman_active": false, "kinetic_energy": "O 46%, Sr 41%"}, {"frequency_cm-1": 147, "symmetry": "Ag", "relative_intensity": null, "raman_active": true, "kinetic_energy": "O 48%, Zr 23%, Sr 18%"}, {"frequency_cm-1": 153, "symmetry": "Bg", "relative_intensity": null, "raman_active": true, "kinetic_energy": "O 57%, Sr 17%, Zr 16%"}, {"frequency_cm-1": 155, "symmetry": "Bg", "relative_intensity": null, "raman_active": true, "kinetic_energy": "O 34%, Sr 30%, Zr 22%"}, {"frequency_cm-1": 161, "symmetry": "Bu (⊥ b)", "relative_intensity": 0, "raman_active": false, "kinetic_energy": "O 52%, Sr 23%, Si 16%"}, {"frequency_cm-1": 163, "symmetry": "Au (∥ b)", "relative_intensity": 0, "raman_active": false, "kinetic_energy": "O 46%, Zr 24%, Si 22%"}, {"frequency_cm-1": 166, "symmetry": "Bg", "relative_intensity": null, "raman_active": true, "kinetic_energy": "O 58%, Si 16%"}, {"frequency_cm-1": 167, "symmetry": "Bu (⊥ b)", "relative_intensity": 0, "raman_active": false, "kinetic_energy": "O 83%"}, {"frequency_cm-1": 167, "symmetry": "Ag", "relative_intensity": null, "raman_active": true, "kinetic_energy": "O 47%, Sr 25%, Zr 19%"}, {"frequency_cm-1": 171, "symmetry": "Au (∥ b)", "relative_intensity": 1, "raman_active": false, "kinetic_energy": "O 64%, Sr 21%"}, {"frequency_cm-1": 177, "symmetry": "Ag", "relative_intensity": null, "raman_active": true, "kinetic_energy": "O 76%, Zr 16%", "motion": "bends Si₂O₇ groups"}, {"frequency_cm-1": 183, "symmetry": "Au (∥ b)", "relative_intensity": 4, "raman_active": false, "kinetic_energy": "O 59%, Zr 35%"}, {"frequency_cm-1": 189, "symmetry": "Bg", "relative_intensity": null, "raman_active": true, "kinetic_energy": "O 79%"}, {"frequency_cm-1": 200, "symmetry": "Ag", "relative_intensity": null, "raman_active": true, "kinetic_energy": "O 53%, Zr 28%, Si 15%"}, {"frequency_cm-1": 202, "symmetry": "Bg", "relative_intensity": null, "raman_active": true, "kinetic_energy": "O 62%, Zr 23%"}, {"frequency_cm-1": 207, "symmetry": "Bu (⊥ b)", "relative_intensity": 4, "raman_active": false, "kinetic_energy": "O 52%, Zr 29%"}, {"frequency_cm-1": 215, "symmetry": "Ag", "relative_intensity": null, "raman_active": true, "kinetic_energy": "O 71%"}, {"frequency_cm-1": 217, "symmetry": "Bg", "relative_intensity": null, "raman_active": true, "kinetic_energy": "O 66%, Zr 21%"}, {"frequency_cm-1": 219, "symmetry": "Bg", "relative_intensity": null, "raman_active": true, "kinetic_energy": "O 49%, Zr 33%"}, {"frequency_cm-1": 219, "symmetry": "Au (∥ b)", "relative_intensity": 6, "raman_active": false, "kinetic_energy": "O 57%, Zr 32%"}, {"frequency_cm-1": 221, "symmetry": "Bu (⊥ b)", "relative_intensity": 2, "raman_active": false, "kinetic_energy": "O 74%"}, {"frequency_cm-1": 227, "symmetry": "Au (∥ b)", "relative_intensity": 0, "raman_active": false, "kinetic_energy": "O 63%, Zr 19%"}, {"frequency_cm-1": 232, "symmetry": "Ag", "relative_intensity": null, "raman_active": true, "kinetic_energy": "O 67%, Si 21%"}, {"frequency_cm-1": 238, "symmetry": "Bu (⊥ b)", "relative_intensity": 13, "raman_active": false, "kinetic_energy": "O 64%, Zr 28%"}, {"frequency_cm-1": 239, "symmetry": "Bg", "relative_intensity": null, "raman_active": true, "kinetic_energy": "O 75%"}, {"frequency_cm-1": 240, "symmetry": "Au (∥ b)", "relative_intensity": 1, "raman_active": false, "kinetic_energy": "O 74%"}, {"frequency_cm-1": 256, "symmetry": "Au (∥ b)", "relative_intensity": 0, "raman_active": false, "kinetic_energy": "O 63%, Zr 21%"}, {"frequency_cm-1": 257, "symmetry": "Bu (⊥ b)", "relative_intensity": 6, "raman_active": false, "kinetic_energy": "O 63%, Zr 28%"}, {"frequency_cm-1": 258, "symmetry": "Ag", "relative_intensity": null, "raman_active": true, "kinetic_energy": "O 75%, Si 17%"}, {"frequency_cm-1": 265, "symmetry": "Bu (⊥ b)", "relative_intensity": 5, "raman_active": false, "kinetic_energy": "O 79%", "motion": "bends Si₂O₇ groups"}, {"frequency_cm-1": 273, "symmetry": "Au (∥ b)", "relative_intensity": 0, "raman_active": false, "kinetic_energy": "O 74%, Si 25%"}, {"frequency_cm-1": 280, "symmetry": "Bg", "relative_intensity": null, "raman_active": true, "kinetic_energy": "O 68%, Si 18%", "motion": "bends Si₂O₇ groups"}, {"frequency_cm-1": 281, "symmetry": "Au (∥ b)", "relative_intensity": 5, "raman_active": false, "kinetic_energy": "O 78%", "motion": "bends Si₂O₇ groups"}, {"frequency_cm-1": 281, "symmetry": "Bu (⊥ b)", "relative_intensity": 40, "raman_active": false, "kinetic_energy": "O 48%, Zr 44%"}, {"frequency_cm-1": 281, "symmetry": "Ag", "relative_intensity": null, "raman_active": true, "kinetic_energy": "O 68%, Zr 20%"}, {"frequency_cm-1": 288, "symmetry": "Ag", "relative_intensity": null, "raman_active": true, "kinetic_energy": "O 60%, Zr 29%"}, {"frequency_cm-1": 300, "symmetry": "Bg", "relative_intensity": null, "raman_active": true, "kinetic_energy": "O 64%, Zr 19%"}, {"frequency_cm-1": 315, "symmetry": "Ag", "relative_intensity": null, "raman_active": true, "kinetic_energy": "O 81%"}, {"frequency_cm-1": 315, "symmetry": "Bu (⊥ b)", "relative_intensity": 4, "raman_active": false, "kinetic_energy": "O 85%"}, {"frequency_cm-1": 318, "symmetry": "Au (∥ b)", "relative_intensity": 24, "raman_active": false, "kinetic_energy": "O 80%, Zr 15%", "motion": "stretches Zr–O"}, {"frequency_cm-1": 323, "symmetry": "Bg", "relative_intensity": null, "raman_active": true, "kinetic_energy": "O 77%", "motion": "bends Si₂O₇ groups"}, {"frequency_cm-1": 327, "symmetry": "Au (∥ b)", "relative_intensity": 0, "raman_active": false, "kinetic_energy": "O 84%", "motion": "bends Si₂O₇ groups"}, {"frequency_cm-1": 327, "symmetry": "Bu (⊥ b)", "relative_intensity": 1, "raman_active": false, "kinetic_energy": "O 88%", "motion": "bends Si₂O₇ groups"}, {"frequency_cm-1": 332, "symmetry": "Ag", "relative_intensity": null, "raman_active": true, "kinetic_energy": "O 83%", "motion": "bends Si₂O₇ groups"}, {"frequency_cm-1": 345, "symmetry": "Bu (⊥ b)", "relative_intensity": 6, "raman_active": false, "kinetic_energy": "O 80%", "motion": "bends Si₂O₇ groups"}, {"frequency_cm-1": 356, "symmetry": "Bg", "relative_intensity": null, "raman_active": true, "kinetic_energy": "O 82%", "motion": "bends Si₂O₇ groups"}, {"frequency_cm-1": 357, "symmetry": "Ag", "relative_intensity": null, "raman_active": true, "kinetic_energy": "O 90%", "motion": "bends Si₂O₇ groups"}, {"frequency_cm-1": 368, "symmetry": "Au (∥ b)", "relative_intensity": 1, "raman_active": false, "kinetic_energy": "O 92%", "motion": "bends Si₂O₇ groups"}, {"frequency_cm-1": 368, "symmetry": "Bg", "relative_intensity": null, "raman_active": true, "kinetic_energy": "O 88%", "motion": "bends Si₂O₇ groups"}, {"frequency_cm-1": 382, "symmetry": "Au (∥ b)", "relative_intensity": 7, "raman_active": false, "kinetic_energy": "O 88%", "motion": "bends Si₂O₇ groups"}, {"frequency_cm-1": 390, "symmetry": "Bu (⊥ b)", "relative_intensity": 6, "raman_active": false, "kinetic_energy": "O 83%", "motion": "bends Si₂O₇ groups"}, {"frequency_cm-1": 397, "symmetry": "Bg", "relative_intensity": null, "raman_active": true, "kinetic_energy": "O 88%", "motion": "bends Si₂O₇ groups"}, {"frequency_cm-1": 401, "symmetry": "Ag", "relative_intensity": null, "raman_active": true, "kinetic_energy": "O 83%", "motion": "bends Si₂O₇ groups"}, {"frequency_cm-1": 401, "symmetry": "Au (∥ b)", "relative_intensity": 1, "raman_active": false, "kinetic_energy": "O 87%", "motion": "bends Si₂O₇ groups"}, {"frequency_cm-1": 407, "symmetry": "Ag", "relative_intensity": null, "raman_active": true, "kinetic_energy": "O 94%", "motion": "bends Si₂O₇ groups"}, {"frequency_cm-1": 429, "symmetry": "Bu (⊥ b)", "relative_intensity": 11, "raman_active": false, "kinetic_energy": "O 86%", "motion": "bends Si₂O₇ groups"}, {"frequency_cm-1": 432, "symmetry": "Bg", "relative_intensity": null, "raman_active": true, "kinetic_energy": "O 87%", "motion": "bends Si₂O₇ groups"}, {"frequency_cm-1": 433, "symmetry": "Au (∥ b)", "relative_intensity": 0, "raman_active": false, "kinetic_energy": "O 72%, Si 23%", "motion": "bends Si₂O₇ groups"}, {"frequency_cm-1": 446, "symmetry": "Bu (⊥ b)", "relative_intensity": 1, "raman_active": false, "kinetic_energy": "O 68%, Si 32%", "motion": "bends Si₂O₇ groups"}, {"frequency_cm-1": 448, "symmetry": "Bg", "relative_intensity": null, "raman_active": true, "kinetic_energy": "O 74%, Si 24%", "motion": "bends Si₂O₇ groups"}, {"frequency_cm-1": 462, "symmetry": "Bu (⊥ b)", "relative_intensity": 16, "raman_active": false, "kinetic_energy": "O 61%, Si 37%", "motion": "bends Si₂O₇ groups"}, {"frequency_cm-1": 464, "symmetry": "Ag", "relative_intensity": null, "raman_active": true, "kinetic_energy": "O 76%, Si 22%", "motion": "bends Si₂O₇ groups"}, {"frequency_cm-1": 469, "symmetry": "Bg", "relative_intensity": null, "raman_active": true, "kinetic_energy": "O 62%, Si 35%", "motion": "bends Si₂O₇ groups"}, {"frequency_cm-1": 470, "symmetry": "Au (∥ b)", "relative_intensity": 0, "raman_active": false, "kinetic_energy": "O 62%, Si 29%", "motion": "bends Si₂O₇ groups"}, {"frequency_cm-1": 470, "symmetry": "Ag", "relative_intensity": null, "raman_active": true, "kinetic_energy": "O 72%, Si 19%", "motion": "bends Si₂O₇ groups"}, {"frequency_cm-1": 493, "symmetry": "Au (∥ b)", "relative_intensity": 0, "raman_active": false, "kinetic_energy": "O 84%", "motion": "bends Si₂O₇ groups"}, {"frequency_cm-1": 498, "symmetry": "Ag", "relative_intensity": null, "raman_active": true, "kinetic_energy": "O 69%, Si 24%", "motion": "bends Si₂O₇ groups"}, {"frequency_cm-1": 506, "symmetry": "Bg", "relative_intensity": null, "raman_active": true, "kinetic_energy": "O 78%, Si 18%", "motion": "bends Si₂O₇ groups"}, {"frequency_cm-1": 509, "symmetry": "Bu (⊥ b)", "relative_intensity": 8, "raman_active": false, "kinetic_energy": "O 73%, Si 23%", "motion": "bends Si₂O₇ groups"}, {"frequency_cm-1": 525, "symmetry": "Au (∥ b)", "relative_intensity": 5, "raman_active": false, "kinetic_energy": "O 68%, Si 25%", "motion": "bends Si₂O₇ groups"}, {"frequency_cm-1": 526, "symmetry": "Ag", "relative_intensity": null, "raman_active": true, "kinetic_energy": "O 75%, Si 21%", "motion": "bends Si₂O₇ groups"}, {"frequency_cm-1": 529, "symmetry": "Bu (⊥ b)", "relative_intensity": 2, "raman_active": false, "kinetic_energy": "O 81%, Si 16%", "motion": "bends Si₂O₇ groups"}, {"frequency_cm-1": 534, "symmetry": "Bg", "relative_intensity": null, "raman_active": true, "kinetic_energy": "O 74%, Si 23%", "motion": "bends Si₂O₇ groups"}, {"frequency_cm-1": 543, "symmetry": "Au (∥ b)", "relative_intensity": 5, "raman_active": false, "kinetic_energy": "O 68%, Si 28%", "motion": "bends Si₂O₇ groups"}, {"frequency_cm-1": 549, "symmetry": "Bu (⊥ b)", "relative_intensity": 3, "raman_active": false, "kinetic_energy": "O 71%, Si 27%", "motion": "bends Si₂O₇ groups"}, {"frequency_cm-1": 554, "symmetry": "Ag", "relative_intensity": null, "raman_active": true, "kinetic_energy": "O 73%, Si 27%", "motion": "bends Si₂O₇ groups"}, {"frequency_cm-1": 563, "symmetry": "Bg", "relative_intensity": null, "raman_active": true, "kinetic_energy": "O 78%, Si 17%", "motion": "bends Si₂O₇ groups"}, {"frequency_cm-1": 575, "symmetry": "Bu (⊥ b)", "relative_intensity": 11, "raman_active": false, "kinetic_energy": "O 61%, Si 36%", "motion": "bends Si₂O₇ groups"}, {"frequency_cm-1": 583, "symmetry": "Bg", "relative_intensity": null, "raman_active": true, "kinetic_energy": "O 59%, Si 38%", "motion": "bends Si₂O₇ groups"}, {"frequency_cm-1": 592, "symmetry": "Ag", "relative_intensity": null, "raman_active": true, "kinetic_energy": "O 63%, Si 31%", "motion": "bends Si₂O₇ groups"}, {"frequency_cm-1": 605, "symmetry": "Au (∥ b)", "relative_intensity": 0, "raman_active": false, "kinetic_energy": "O 68%, Si 31%", "motion": "bends Si₂O₇ groups"}, {"frequency_cm-1": 696, "symmetry": "Au (∥ b)", "relative_intensity": 9, "raman_active": false, "kinetic_energy": "Si 55%, O 45%", "motion": "stretches Si–O symmetrically"}, {"frequency_cm-1": 704, "symmetry": "Bu (⊥ b)", "relative_intensity": 0, "raman_active": false, "kinetic_energy": "Si 54%, O 44%", "motion": "stretches Si–O symmetrically"}, {"frequency_cm-1": 707, "symmetry": "Ag", "relative_intensity": null, "raman_active": true, "kinetic_energy": "Si 53%, O 47%", "motion": "stretches Si–O symmetrically"}, {"frequency_cm-1": 722, "symmetry": "Bg", "relative_intensity": null, "raman_active": true, "kinetic_energy": "O 53%, Si 45%", "motion": "stretches Si–O symmetrically"}, {"frequency_cm-1": 863, "symmetry": "Ag", "relative_intensity": null, "raman_active": true, "kinetic_energy": "O 81%, Si 19%", "motion": "stretches Si–O"}, {"frequency_cm-1": 866, "symmetry": "Au (∥ b)", "relative_intensity": 1, "raman_active": false, "kinetic_energy": "O 78%, Si 21%", "motion": "stretches Si–O"}, {"frequency_cm-1": 869, "symmetry": "Bu (⊥ b)", "relative_intensity": 12, "raman_active": false, "kinetic_energy": "O 79%, Si 21%", "motion": "stretches Si–O"}, {"frequency_cm-1": 870, "symmetry": "Bg", "relative_intensity": null, "raman_active": true, "kinetic_energy": "O 77%, Si 23%", "motion": "stretches Si–O"}, {"frequency_cm-1": 886, "symmetry": "Au (∥ b)", "relative_intensity": 86, "raman_active": false, "kinetic_energy": "O 63%, Si 37%", "motion": "stretches Si–O antisymmetrically"}, {"frequency_cm-1": 894, "symmetry": "Ag", "relative_intensity": null, "raman_active": true, "kinetic_energy": "O 55%, Si 45%", "motion": "stretches Si–O antisymmetrically"}, {"frequency_cm-1": 909, "symmetry": "Bu (⊥ b)", "relative_intensity": 33, "raman_active": false, "kinetic_energy": "O 63%, Si 37%", "motion": "stretches Si–O antisymmetrically"}, {"frequency_cm-1": 917, "symmetry": "Au (∥ b)", "relative_intensity": 0, "raman_active": false, "kinetic_energy": "O 66%, Si 34%", "motion": "stretches Si–O antisymmetrically"}, {"frequency_cm-1": 917, "symmetry": "Bu (⊥ b)", "relative_intensity": 28, "raman_active": false, "kinetic_energy": "O 72%, Si 28%", "motion": "stretches Si–O"}, {"frequency_cm-1": 923, "symmetry": "Ag", "relative_intensity": null, "raman_active": true, "kinetic_energy": "O 65%, Si 35%", "motion": "stretches Si–O antisymmetrically"}, {"frequency_cm-1": 924, "symmetry": "Bg", "relative_intensity": null, "raman_active": true, "kinetic_energy": "O 65%, Si 35%", "motion": "stretches Si–O antisymmetrically"}, {"frequency_cm-1": 936, "symmetry": "Bg", "relative_intensity": null, "raman_active": true, "kinetic_energy": "O 61%, Si 39%", "motion": "stretches Si–O antisymmetrically"}, {"frequency_cm-1": 943, "symmetry": "Ag", "relative_intensity": null, "raman_active": true, "kinetic_energy": "O 60%, Si 40%", "motion": "stretches Si–O antisymmetrically"}, {"frequency_cm-1": 944, "symmetry": "Bu (⊥ b)", "relative_intensity": 100, "raman_active": false, "kinetic_energy": "O 57%, Si 43%", "motion": "stretches Si–O antisymmetrically"}, {"frequency_cm-1": 945, "symmetry": "Au (∥ b)", "relative_intensity": 0, "raman_active": false, "kinetic_energy": "O 63%, Si 37%", "motion": "stretches Si–O antisymmetrically"}, {"frequency_cm-1": 951, "symmetry": "Ag", "relative_intensity": null, "raman_active": true, "kinetic_energy": "O 60%, Si 40%", "motion": "stretches Si–O antisymmetrically"}, {"frequency_cm-1": 954, "symmetry": "Bg", "relative_intensity": null, "raman_active": true, "kinetic_energy": "O 62%, Si 38%", "motion": "stretches Si–O antisymmetrically"}, {"frequency_cm-1": 960, "symmetry": "Bu (⊥ b)", "relative_intensity": 31, "raman_active": false, "kinetic_energy": "O 67%, Si 33%", "motion": "stretches Si–O antisymmetrically"}, {"frequency_cm-1": 971, "symmetry": "Bg", "relative_intensity": null, "raman_active": true, "kinetic_energy": "O 71%, Si 29%", "motion": "stretches Si–O"}, {"frequency_cm-1": 977, "symmetry": "Au (∥ b)", "relative_intensity": 6, "raman_active": false, "kinetic_energy": "O 73%, Si 27%", "motion": "stretches Si–O"}, {"frequency_cm-1": 1002, "symmetry": "Bg", "relative_intensity": null, "raman_active": true, "kinetic_energy": "O 82%, Si 17%", "motion": "stretches Si–O antisymmetrically"}, {"frequency_cm-1": 1004, "symmetry": "Ag", "relative_intensity": null, "raman_active": true, "kinetic_energy": "O 81%, Si 18%", "motion": "stretches Si–O antisymmetrically"}, {"frequency_cm-1": 1004, "symmetry": "Bu (⊥ b)", "relative_intensity": 3, "raman_active": false, "kinetic_energy": "O 88%", "motion": "stretches Si–O antisymmetrically"}, {"frequency_cm-1": 1010, "symmetry": "Au (∥ b)", "relative_intensity": 1, "raman_active": false, "kinetic_energy": "O 86%", "motion": "stretches Si–O antisymmetrically"}, {"frequency_cm-1": 1021, "symmetry": "Ag", "relative_intensity": null, "raman_active": true, "kinetic_energy": "O 85%", "motion": "stretches Si–O"}, {"frequency_cm-1": 1073, "symmetry": "Bu (⊥ b)", "relative_intensity": 14, "raman_active": false, "kinetic_energy": "O 70%, Si 30%", "motion": "stretches Si–O antisymmetrically"}, {"frequency_cm-1": 1086, "symmetry": "Bg", "relative_intensity": null, "raman_active": true, "kinetic_energy": "O 69%, Si 30%", "motion": "stretches Si–O antisymmetrically"}, {"frequency_cm-1": 1105, "symmetry": "Au (∥ b)", "relative_intensity": 3, "raman_active": false, "kinetic_energy": "O 63%, Si 37%", "motion": "stretches Si–O antisymmetrically"}]}, "structure": {"cell": {"a": 7.782, "b": 8.085, "c": 10.087, "beta": 111.87}, "sites": [["Sr", "4e", 0.2168, 0.0181, 0.2052], ["Zr", "4e", 0.2437, 0.0112, 0.7543], ["Si", "4e", 0.1754, 0.7139, 0.9599], ["Si", "4e", 0.4353, 0.2477, 0.5421], ["O", "4e", 0.0251, 0.5921, 0.8498], ["O", "4e", 0.1317, 0.5944, 0.406], ["O", "4e", 0.196, 0.7053, 0.1251], ["O", "4e", 0.3103, 0.2301, 0.8752], ["O", "4e", 0.3285, 0.1345, 0.6176], ["O", "4e", 0.3678, 0.6553, 0.9384], ["O", "4e", 0.4884, 0.079, 0.1296]], "relaxed_in": "r²SCAN", "starting_structure": "a measured one from the Crystallography Open Database"}, "ground_state": {"method": "r²SCAN", "program": "dft", "energy_above_hull_meV_per_atom": 9, "magnetic_order": "none"}, "notes_on_the_results": {"notes": ["The second strongest line, at 886 cm⁻¹, is 86% as strong as the strongest, so a small error could make them change places.", "The Born charges, as means over directions and each element's atoms, are 2.52 for Sr, 5.18 for Zr, 3.43 for Si and −2.08 for O. A line's dipole needn't follow from the mean Born charges, since their principal values run from 2.71 to 4.00 for Si and from −4.05 to −1.12 for O."]}, "run_times": {"this_property": ["r²SCAN DFPT Γ-point phonons, permittivity and Born charges with their ground state (44 atoms, 3×3×3 k-mesh, further k-points of its own for the field's response): 2.9 min on 16 vCPUs (AMD EPYC)."]}}